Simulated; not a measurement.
{"formula": "LiPN2", "space_group": "I-42d", "property": "second-order optical susceptibility", "method": {"name": "r²SCAN perturbation theory to third order, for the electrons at low frequency with the ions held", "program": "Our DFT code, with our own scripts for the figures over directions", "known_error": "In our tests on 17 crystals with gaps over 1.5 eV in r²SCAN, a main entry was typically 15% from the one measured with infrared light and at worst 3 times it, in NaNO₂, and small entries were far rougher."}, "notes": ["The response has local fields but no excitons, and keeps r²SCAN's own gap, which is about 4.3 eV on its k-mesh, though a mesh can miss the band edges.", "d is half of χ⁽²⁾, in Voigt's notation with x, y and z along a, b and c. Symmetry, and Kleinman's at low frequency, gives the entries that aren't listed, and all change sign in the inverted crystal.", "A powder's d is Kurtz and Perry's root mean square over orientations, which ignores phase matching. The largest d is a size, without its sign.", "Miller's ratio is the powder's d over the cube of the mean linear susceptibility.", "The remaining notes are on the crystal's structure and ground state.", "The gap in r²SCAN is typically 20 to 30% too narrow, by our tests."], "structure": {"cell": {"a": 4.527, "c": 7.252}, "sites": [["Li", "4a", 0, 0, 0], ["P", "4b", 0, 0, 0.5], ["N", "8d", 0.3314, 0.25, 0.125]], "relaxed_in": "r²SCAN", "starting_structure": "a measured one from the Crystallography Open Database"}, "values": {"powder_d_pm_per_V": 2.61, "largest_d_with_pump_and_harmonic_polarised_alike_pm_per_V": 3.57, "light_polarised_for_that_d": "at θ = 55° from z and φ = 45° from x", "d_pm_per_V": {"d14": 3.09}, "refractive_indices_for_light_polarised": {"across c": 1.982, "along c": 2.028}, "miller_ratio_pm_per_V": 0.098}, "ground_state": {"method": "r²SCAN", "program": "our DFT code", "energy_above_hull_meV_per_atom": 0, "magnetic_order": "none"}, "repeats": [{"of": "the static χ⁽²⁾", "report": ["Static χ⁽²⁾: ABINIT reaches it only in the LDA, so both programs were run in that, on the same structure. ABINIT, with norm-conserving potentials, gives a powder's d of 3.23 pm/V, and our DFT code 3.27. With their difference added, in proportion, to the tensor in r²SCAN, the powder's d is 2.58 pm/V, and the largest with pump and harmonic polarised alike 3.53.", "The repeat adds ABINIT's difference from our DFT code, which is known only in the LDA. So it tests neither our DFT code's nonlinear response in any other functional, nor our own scripts, which work out the figures for both codes."], "run_times": {"this_calculation": ["Our DFT code, LDA DFPT Raman tensors and χ⁽²⁾ with their ground state (8 atoms, 4×4×4 k-mesh, 5×5×5 k-mesh for the density and further k-points of its own for the field's response): 6 s on 16 vCPUs (AMD EPYC)."]}}], "run_times": {"this_property": ["Our DFT code, r²SCAN DFPT Raman tensors and χ⁽²⁾ with their ground state (8 atoms, 4×4×4 k-mesh, 5×5×5 k-mesh for the density and further k-points of its own for the field's response): 13 s on 16 vCPUs (Intel Xeon)."]}}